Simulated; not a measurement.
{"step": "Ru(Me-amd)2(CO)2* → Ru(Me-amd)2(CO)* + CO*", "covered_by": "CO*, 10 in the cell, or 5.9 a nm²", "abbreviations": {"Me-amd": "N,N'-dimethylacetamidinate, C4H9N2"}, "face": "Ru(10-15)", "about": "Part of a network of reactions for the thermal atomic layer deposition of Ru on itself. The slab was cut from the crystal at rev-vdW-DF2's lattice (a = 2.711, c = 4.276 Å), and is 7.2 Å thick, with its lowest 50% of atoms held. It has narrow (0001) terraces, between steps of both close-packed sorts. In rev-vdW-DF2's tests of this slab with Cl, CO and an adatom, a finer k-mesh than the energies' moved an energy of adsorption by up to 0.01 eV (0.6%), a wider cell (where the site was the same) by 0.01 eV (0.6%), and more held layers by 0.13 eV (7.0%), where the percentages are of those energies' mean size.", "method": "Plane-wave PAW DFT in our DFT code. rev-vdW-DF2 made the structures and vibrations, from starts that learned potentials proposed, and r²SCAN+rVV10, optB88-vdW and RPBE are single points on those structures. optB88-vdW is close kin to rev-vdW-DF2, so their agreement shows little. RPBE has no dispersion, so it binds large fragments too weakly, to the slab and to each other. A star marks what is adsorbed. Energies are electronic, with no zero-point energy unless they say so. PET-MAD ran with D3 dispersion. The slab is Ru100, with its lowest 50 atoms held, in a cell of 1.69 nm² by 25 Å, with a dipole correction. Its k-mesh is 2×2 shifted for structures and 2×2 shifted for energies, which are extrapolated from a Gaussian smearing of 0.2 eV. Each energy had a search for lower electronic states. rev-vdW-DF2's also tested for a magnet, and the other methods have spin only where it found one. In a bond or a structure the slab's atoms are marked (s) and the layer's (l), and z is from the slab's highest atom under the layer alone. Atoms count as bonded within 1.22 times the sum of their covalent radii plus 0.1 Å, and hollows of different stacking aren't told apart. Wavenumbers are with the slab held still, so by the reduced mass the stretch of a bond to one of its atoms is too low, by up to about half where that atom is much the lighter. The layer is held still too, so the stretch of a heavy atom's bond to one of its light atoms can be several times too low. The layer's copies are spectators, and whatever the equation names is added to them. Every structure has that same count, which stay whole on the slab but are arranged anew, and its energy is taken against the layer alone, as its own search arranged it, which needn't be the lowest way. What is added can squeeze the spectators into the rest of a small cell, which can cost more than on a wide face at this coverage. Only a metal atom that is added, bare or in a complex, may bond to spectators, and not if one of its ligands is their like. Any other bond to one counts as another species, and so as another step. Whether such a layer would form, or last at a process's temperature, isn't tested here. Each reactant and product is at its lowest found, in a cell of its own with the whole layer. But Ru(Me-amd)2(CO)2* was sought by landing the free molecule, so a lower form may lie behind a barrier. A path may pass through such a form, and the values still count from the given one.", "the_layer_alone_in_rev-vdW-DF2": {"copies_by_their_bonds": {"C to 2 Ru": 10}}, "search": "The learned potential PET-MAD began 18 scans and 40 guesses with the bonds half made, tried tops in 112 further arrangements of the spectators, and refined the lowest. DFT tried 3 of its lowest paths, and a lower one may exist. Moves between sites, of the spectators too, are taken to be faster than the step.", "known_errors": ["Against 15 barriers of small molecules on Ru, Rh, Ir and NiAl, derived from measurements (three are those of functionals that match molecular beams, one of them RPBE), the mean absolute error was 0.41 eV (46% of the mean size) in rev-vdW-DF2, 0.50 (55%) in r²SCAN+rVV10, 0.35 (39%) in optB88-vdW and 0.16 (18%) in RPBE. On average rev-vdW-DF2 put the 7 from the gas 0.56 eV (77%) too low, the 5 splittings on the surface 0.29 eV (31%) too low and the 3 recombinations 0.28 eV (22%) too high. In rev-vdW-DF2, 29 differences between them of over 0.2 eV (0.87 on average) were 58% off, and 86% had the right sign. So rev-vdW-DF2 missed our pass mark (0.2 eV and 25%, with differences under 50% off and 85% right in sign). RPBE met it. Trends between faces are barely tested. No measured case had a halogen, a precursor or a large ligand, or was on Mo or a silicide.", "In all 26 whole reactions that were checked against tabulated enthalpies (of metal halides, carbonyls and RuO₄), all four methods put the way from the gaseous precursor to the film too far uphill, by a mean 1.6 to 1.9 eV a molecule (47% to 57% of the mean size). Their spread doesn't show this error, and how it's shared among the steps is unknown.", "That check is of clean faces. Among spectators only two values were checked, water's binding among O on Ru and CO's barrier to burning among O on Rh (with 0.44 of a layer, against the measured 0.5), and the mean absolute error was 0.18 eV (20% of the mean size) in rev-vdW-DF2, 0.33 (37%) in r²SCAN+rVV10, 0.18 (21%) in optB88-vdW and 0.27 (30%) in RPBE. These are too few for a pass.", "A lower arrangement may exist. A fragment that is no step's reactant has seldom had such a start.", "Of 161 random states and tops on covered faces, a search twice as long from another seed found one lower by over 0.1 eV for 29 (18%), by 1.12 eV at most, and only a higher one for 25. It found one for 1 of the 2 that had none.", "In 14 random cases with no spin in the narrower cells, VASP's r²SCAN+rVV10 gave the saddles' heights over their two ends within 0.008 eV of this program's on average (1.0% of their mean size), and 0.04 eV at worst."], "outcome": "The top is a saddle that was converged on DFT's forces, with a negative curvature along its mode. DFT relaxations from its two sides gave the structures before and after it. Those could stop at 0.05 eV/Å, so either may be a shelf and no true minimum.", "top_above_the_reactants_eV": {"covered": {"rev-vdW-DF2": 0.5, "r²SCAN+rVV10": 0.67, "optB88-vdW": 0.42, "RPBE": 0.36, "range": "0.31 eV, 64% of their mean size (0.25 eV without RPBE)"}, "clean": {"rev-vdW-DF2": 0.45, "r²SCAN+rVV10": 0.54, "optB88-vdW": 0.48, "RPBE": 0.49}}, "top_above_the_free_molecule_eV": {"covered": {"rev-vdW-DF2": -4.68, "r²SCAN+rVV10": -5.52, "optB88-vdW": -4.52, "RPBE": 1.02, "range": "6.54 eV, 166% of their mean size (1.00 eV without RPBE)", "signs": "differ, but only by RPBE's"}, "clean": {"rev-vdW-DF2": -5.22, "r²SCAN+rVV10": -5.89, "optB88-vdW": -5.06, "RPBE": -1.39}}, "rise_of_the_top_from_the_clean_face_eV": {"rev-vdW-DF2": 0.53, "r²SCAN+rVV10": 0.38, "optB88-vdW": 0.54, "RPBE": 2.41, "range": "2.03 eV, 210% of their mean size (0.16 eV without RPBE)", "signs": "agree"}, "rates": {"about": "By transition-state theory, at kT/h over the highest in free energy of the top and the two sides, with no tunnelling, diffusion or count of equivalent paths. Where two fragments meet, a constant is per site, and is to be multiplied by both coverages. The adsorbate's atoms vibrate harmonically on a rigid slab, with imaginary modes and those under 50 cm⁻¹ raised to that, which understates the entropy of what is loosely bound. They leave out the layer's own vibrations and the entropy of its arrangements. The products apart have no energy here, so no rise to them is counted.", "°C": [200, 300, 400], "forward": {"rev-vdW-DF2_zero_point_change_to_the_top_eV": -0.03, "rev-vdW-DF2_prefactor_over_the_top_at_300_°C_per_s": "2.7e+12", "log10_rate_constant_per_s": {"rev-vdW-DF2": [7.3, 8.2, 8.9], "r²SCAN+rVV10": [5.5, 6.8, 7.6], "optB88-vdW": [8.2, 9.0, 9.5], "RPBE": [8.9, 9.6, 10.0], "range": [3.4, 2.8, 2.4], "range_without_RPBE": [2.7, 2.2, 1.9]}}, "from_the_gas": {"about": "Of an ideal gas that is trapped at every collision, and then either leaves or takes this step, on 15 sites a nm². It assumes a free way to where the path begins, which may be a ready hole in the layer, so the real chance may be orders of magnitude lower.", "collisions_per_site_and_s_at_10_Pa": [4500.0, 4100.0, 3700.0], "log10_chance_per_collision_if_the_way_in_is_free": {"rev-vdW-DF2": [0.0, 0.0, 0.0], "r²SCAN+rVV10": [0.0, 0.0, 0.0], "optB88-vdW": [0.0, 0.0, 0.0], "RPBE": [-24.7, -22.8, -21.4], "range": [24.7, 22.8, 21.4], "range_without_RPBE": [0.0, 0.0, 0.0]}}}, "in_rev-vdW-DF2": {"apart": {"Ru(Me-amd)2(CO)2*": "Ru to 4 Ru; N to 1 Ru (×3); C to 1 Ru (×3); N to 2 Ru; O to 1 Ru"}, "along_the_path": {"before": {"eV_against_the_top_on_the_structures_mesh": -0.3, "parting_Ru1–C32_Å": 1.97, "bonded": "Ru to 2 Ru; N to 1 Ru (×3); C to 1 Ru (×3); N to 2 Ru; O to 1 Ru"}, "top": {"eV_against_the_top_on_the_structures_mesh": 0.0, "parting_Ru1–C32_Å": 2.83, "bonded": "Ru to 4 Ru; N to 1 Ru (×3); C to 1 Ru (×2); N to 2 Ru; C to 3 Ru"}, "after": {"eV_against_the_top_on_the_structures_mesh": -0.02, "parting_Ru1–C32_Å": 3.02, "bonded": "Ru to 5 Ru; N to 1 Ru (×3); C to 1 Ru (×2); N to 2 Ru; C to 3 Ru"}}, "at_the_top": {"bonds_to_the_slab_Å": {"Ru1–Ru(s)": [2.7, 2.86, 2.88, 2.99], "N6–Ru(s)": [2.06], "C7–Ru(s)": [2.19], "N12–Ru(s)": [2.06], "N21–Ru(s)": [2.14], "C22–Ru(s)": [2.19], "N27–Ru(s)": [2.07, 2.19], "C32–Ru(s)": [2.03, 2.14, 2.19]}, "own_bonds_Å": {"Ru1–N6": 2.06, "C2–N6": 1.46, "N6–C7": 1.4, "C7–C8": 1.5, "Ru1–N12": 2.16, "C7–N12": 1.46, "N12–C13": 1.47, "Ru1–N21": 2.18, "C17–N21": 1.47, "N21–C22": 1.45, "C22–C23": 1.51, "C22–N27": 1.39, "N27–C28": 1.48, "C32–O33": 1.21, "Ru1–C34": 1.87, "C34–O35": 1.16}, "bader_charge_e": -0.69, "bader_charges_e": {"Ru1": 0.77, "C2": 0.32, "N6": -1.01, "C7": 0.55, "C8": 0.02, "N12": -0.95, "C13": 0.31, "C17": 0.28, "N21": -0.94, "C22": 0.61, "C23": 0.02, "N27": -1.01, "C28": 0.29, "C32": 0.54, "O33": -1.07, "C34": 0.94, "O35": -1.11}, "work_function_eV": {"the_layer_alone": 6.59, "with_it": 5.12}, "wavenumbers_cm-1": "55 87 95 100 117 120 134 139 141 161 167 172 196 201 204 215 221 231 250 256 261 267 278 295 300 309 341 351 364 373 374 379 405 431 452 462 473 474 490 502 522 538 548 580 612 731 736 877 914 989 999 1001 1010 1049 1063 1073 1074 1083 1088 1091 1093 1119 1126 1180 1182 1291 1296 1352 1366 1367 1374 1392 1394 1396 1408 1413 1420 1421 1427 1436 1442 1442 1444 1458 1467 1619 1933 2771 2886 2922 2935 2937 2939 2940 2979 3002 3008 3014 3047 3048 3055 3065 3075 3086 3091", "to_the_nearest_spectators_Å": ["H9–O(l) 2.19", "H5–O(l) 2.28", "H29–O(l) 2.31"], "structure_Å": "Ru1 0.00 0.00 1.14; C2 -0.70 2.79 2.35; H3 -1.05 2.25 3.25; H4 -1.57 2.97 1.70; H5 -0.27 3.75 2.66; N6 0.28 1.99 1.63; C7 1.61 1.87 2.07; C8 2.09 2.60 3.28; H9 1.81 3.65 3.25; H10 3.18 2.55 3.38; H11 1.64 2.15 4.19; N12 1.97 0.46 1.89; C13 2.63 -0.18 3.05; H14 2.90 -1.21 2.80; H15 3.56 0.35 3.30; H16 1.96 -0.17 3.93; C17 1.14 -2.76 1.56; H18 1.24 -3.82 1.22; H19 1.26 -2.76 2.65; H20 1.95 -2.18 1.10; N21 -0.15 -2.18 1.16; C22 -1.23 -2.97 1.70; C23 -0.96 -3.89 2.87; H24 -1.80 -4.58 3.02; H25 -0.83 -3.30 3.80; H26 -0.07 -4.51 2.73; N27 -2.54 -2.59 1.46; C28 -3.58 -3.00 2.43; H29 -4.54 -2.56 2.11; H30 -3.70 -4.09 2.47; H31 -3.33 -2.62 3.43; C32 -2.78 0.43 0.91; O33 -3.00 0.68 2.07; C34 -0.68 -0.29 2.86; O35 -1.01 -0.58 3.93; Ru(s) 0.72 0.67 -1.68; Ru(s) -0.52 -1.71 -0.89; Ru(s) -1.88 0.80 -0.86; Ru(s) 2.62 0.15 -0.04; Ru(s) 1.41 2.61 0.02; Ru(s) -1.88 -3.84 -0.20; Ru(s) -3.17 -1.45 -0.15; Ru(s) -4.56 0.93 -0.18; O(l) 2.24 5.52 2.18; O(l) -0.71 5.99 2.66; O(l) -6.22 -1.64 0.83"}}, "notes": ["In RPBE the reactant lies above the free molecule at this structure, so barriers and rates from that state mean little there."], "doubts": ["The barrier to getting through the layer from the gas has no estimate here, and may be what limits this step.", "Some of these results are doubtful; see the notes after them."], "notes_on_the_results": {"doubts": ["In rev-vdW-DF2 1 of 4 starts of Ru(Me-amd)2(CO)2* on the clean face didn't stay as they were. The lowest of those became Ru(Me-amd)(CO)2* + Me-amd*, 0.19 eV below the given state, which may be short-lived.", "On a rigid slab the saddle has no imaginary mode, so its lowest one is left out of the rates."]}, "run_times": ["a search for a fragment's layers with the learned potential PET-MAD (170 atoms): 7,143 s on 16 vCPUs (AMD EPYC).", "anneals by molecular dynamics, and relaxations with a learned potential, and not DFT (120 atoms): 60 s on one shared H100.", "relaxations with a learned potential, and not DFT (120 atoms): 2 s on one shared H100.", "rev-vdW-DF2 relaxation of a slab in our DFT code, 4 runs (120 atoms): 551 to 918 s each on 16 vCPUs (AMD EPYC, Intel Xeon).", "rev-vdW-DF2 single point on a slab in our DFT code, with a search for lower electronic states, 3 runs (120 to 155 atoms): 83 to 1,680 s each on 16 vCPUs (Intel Xeon).", "a search for a fragment's poses with the learned potential PET-MAD (135 atoms): 2,408 s on 16 vCPUs (AMD EPYC).", "a search for a step's saddles with the learned potential PET-MAD, 2 runs (135 to 155 atoms): 3,659 to 3,805 s each on 16 vCPUs (Intel Xeon).", "a search for a fragment's poses among spectators with the learned potential PET-MAD (155 atoms): 2,181 s on 16 vCPUs (AMD EPYC).", "rev-vdW-DF2 search for a saddle and its ends in our DFT code, with the learned potential PET-MAD choosing the steps (155 atoms): 3,584 s on 16 vCPUs (Intel Xeon).", "r²SCAN+rVV10 single point on a slab in our DFT code, with a search for lower electronic states, 2 runs (120 to 155 atoms): 452 to 1,995 s each on 16 vCPUs (Intel Xeon).", "optB88-vdW single point on a slab in our DFT code, with a search for lower electronic states, 2 runs (120 to 155 atoms): 123 to 231 s each on 16 vCPUs (AMD EPYC, Intel Xeon).", "RPBE single point on a slab in our DFT code, with a search for lower electronic states, 2 runs (120 to 155 atoms): 59 to 68 s each on 16 vCPUs (AMD EPYC).", "rev-vdW-DF2 force constants of an adsorbate by finite differences in our DFT code, 6 runs (155 atoms): 1,578 to 3,885 s each on 16 vCPUs (AMD EPYC, Intel Xeon)."]}